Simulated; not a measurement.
{"formula": "AlSe", "space_group": "P-6m2", "property": "refractive index and optical absorption", "method": {"name": "r²SCAN+rVV10 by independent particles, moved to HSE06's gap, without excitons, local fields, phonons or spin–orbit coupling", "program": "dft", "known_error": "In our tests on 54 crystals with direct gaps over 1.2 eV, it missed the refractive index measured below the gap by 3% on average, while Abbe numbers were about a quarter too high, and absorption near the edge was often only half the measured."}, "notes": ["Local fields would lower the index and the absorption most for light polarised perpendicular to its layers. In our tests on four layered semiconductors, that index less the one within the layers was 0.2 to 0.6 too high, so a large birefringence may be half the real one, and a small one many times too small or of the wrong sign.", "The onsets share the error of HSE06's gap. In our tests on 150 semiconductors to which it gave 1 to 4 eV, HSE06 missed the measured gap by 0.3 eV on average, and was up to about 1 eV too narrow in ionic ones.", "The remaining notes are on the crystal's structure and ground state.", "The gap in r²SCAN+rVV10 is typically 20 to 30% too narrow, by our tests."], "caution": "Some of these results are doubtful; see the notes after them.", "values": {"refractive_index_at_long_wavelengths": 2.5, "electronic_permittivity": 6.26, "refractive_index_at_589_nm": 2.69, "refractive_index_at_589_nm_by_polarisation": {"across c": 2.74, "along c": 2.58}, "birefringence_at_long_wavelengths": 0.127, "birefringence_at_589_nm": 0.157, "abbe_number": null, "onset_of_direct_absorption_at_1_per_μm_eV": 3.0, "onset_above_band_gap_eV": 1.1, "onset_of_direct_absorption_at_10_per_μm_eV": 3.31, "direct_absorption_at_589_nm_per_μm": 0, "efficiency_of_an_ideal_solar_cell_0.5_μm_thick_by_direct_absorption_percent": 2.7}, "structure": {"cell": {"a": 3.747, "c": 16.442}, "sites": [["Al", "2g", 0, 0, 0.0784], ["Al", "2h", "1/3", "2/3", 0.4216], ["Se", "2g", 0, 0, 0.352], ["Se", "2i", "2/3", "1/3", 0.148]], "relaxed_in": "r²SCAN+rVV10", "starting_structure": "a calculated one from the Alexandria database"}, "ground_state": {"method": "r²SCAN+rVV10", "program": "dft", "energy_above_hull_meV_per_atom": 11, "magnetic_order": "none"}, "notes_on_the_results": {"notes": ["Every transition is moved up by 0.31 eV, which makes the least direct gap 2.94 eV, as in HSE06. The band gap in HSE06 is 1.89 eV, and without phonons nothing is absorbed between the two.", "The transition across r²SCAN+rVV10's least direct gap, at Γ, is allowed: its Kane energy 2|p|²/m is 3.07 eV, as a mean over polarisations (0.00 across c and 9.2 along c).", "The polarisations' onsets lie close together: their spread, from where one reaches 1 per μm to where all do, is 0.03 eV.", "Up to 10 eV, the mean ε₂, smoothed, has peaks of 8.4 at 3.7 eV and 17 at 6.1 eV.", "The mean index rises by 0.1727 from 656 to 486 nm, for an Abbe number of 9.8, which doesn't count, since with phonons the crystal would absorb some of that light across its indirect gap.", "Sunlight (AM1.5G) offers 17.1 mA/cm² above the band gap of 1.89 eV, of which a film 500 nm thick on a mirror, with no reflection at its front, absorbs 1.9 by direct transitions. With only the radiative loss of a perfect absorber with that gap, a film's efficiency would be 2.7%. With so indirect a gap a real film also absorbs with a phonon's help, as silicon does, and could be far more efficient."]}, "run_times": {"this_property": ["HSE06 single point with band energies (8 atoms, 72 k-points, bands at 2 k-points): 26 s on 16 vCPUs (AMD EPYC).", "r²SCAN+rVV10 single point with independent-particle optics, 2 runs (8 atoms, 128 k-points): 15 s (1 k-point for the optics, 17 empty bands) and 2.2 min (37 empty bands) on 4 vCPUs (AMD EPYC).", "Together these used 17 vCPU-minutes."]}}